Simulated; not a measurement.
{"formula": "Ca2Mg3Pt2In", "space_group": "Cm", "property": "orbital make-up of the electronic states", "method": {"name": "r²SCAN, with Löwdin's projections of the states", "program": "our DFT code", "known_error": "In our tests on 61 crystals, our DFT code and VASP agreed within 0.05 eV on a centre and 1 point on a share nine times in ten, but another choice of orbitals often changes a share by 10 to 60% of itself, and typically moves a centre by 0.1 eV, or by 0.3 for an early metal's d and 0.7 for a metal's p."}, "notes": ["Our DFT code projects the states on free atoms' orbitals, made orthogonal by Löwdin's method, and our own script averages over energy, so counts and shares are approximate.", "A shell's centre is the mean energy of the middle 80% of its filled states, over all its element's atoms, and its marks are the means around their 10% and 90% points. Its count includes its share of the bonds, so a formally empty shell has one too.", "Energies are from the Fermi level, and states are counted down to −12 eV, or −17 for In 5s and In 5p. A shell may have gaps between its marks, so its centre is a mean and needn't be a level. Weight in a distant band can pull a mark far out, and the centre too.", "Densities of states are of both spins, and are converged to about 5%, except beside narrow peaks and in dips. Those at the Fermi level are averaged over about 0.1 eV, so beside a steep edge they take in its tail.", "The empty d shell of Ca is projected on for the shares, and not for the counts.", "The d shell of Ca is wide enough to take in part of the neighbours' states, so its weight at the Fermi level can be too high.", "These states are calculated without spin–orbit coupling, which would split In 5p and Pt 5d."], "caution": "Some of these results are doubtful; see the notes after them.", "values": {"filled_shells": {"Pt 5d": {"electrons_per_atom": 9.4, "centre_eV": -3.21, "lower_mark_eV": -3.9, "upper_mark_eV": -2.4}, "In 5s": {"electrons_per_atom": 1.6, "centre_eV": -5.59, "lower_mark_eV": -7.6, "upper_mark_eV": -1.5}, "In 5p": {"electrons_per_atom": 2.9, "centre_eV": -2.41, "lower_mark_eV": -5.0, "upper_mark_eV": -0.3}}, "states_at_the_fermi_level_per_eV_per_atom": 0.51, "mean_states_per_eV_per_atom_in_ranges_from_the_fermi_level": {"−1.5 to 0 eV": 0.41, "−0.3 to 0 eV": 0.57, "0 to 0.3 eV": 0.41, "0 to 1.5 eV": 0.44}, "shares_at_the_fermi_level_percent": {"Ca 3d": 24, "In 5p": 21, "Pt 5d": 9, "In 5s": 2, "the rest": 44}, "states_at_the_fermi_level_per_eV_per_atom_of_its_element": {"Ca 3d": 0.48, "Pt 5d": 0.19, "In 5s": 0.069, "In 5p": 0.88}}, "structure": {"cell": {"a": 10.456, "b": 4.262, "c": 8.1, "beta": 90.39}, "sites": [["Ca", "2a", 0, 0, 0], ["Ca", "2a", 0.1182, 0, 0.5052], ["Mg", "2a", 0.3958, 0, 0.3112], ["Mg", "2a", 0.7167, 0, 0.1939], ["Mg", "2a", 0.7166, 0, 0.8093], ["Pt", "2a", 0.2852, 0, 0.0025], ["Pt", "2a", 0.8297, 0, 0.501], ["In", "2a", 0.4153, 0, 0.6987]], "relaxed_in": "r²SCAN", "starting_structure": "a calculated one from the Open Quantum Materials Database"}, "ground_state": {"method": "r²SCAN", "program": "our DFT code", "energy_above_hull_meV_per_atom": 28, "magnetic_order": "none"}, "notes_on_the_results": {"notes": ["Within 1.5 eV of the Fermi level the density of states, per eV and atom and averaged over about 0.1 eV, is highest (0.59) at −0.10 eV. Within 1.5 eV of the Fermi level it is lowest (0.33) at −0.80 eV.", "The rest of the states lies in shells that aren't named, such as most elements' outer s, or in no orbital, as between the atoms. At the Fermi level it is so large that the named shells are a poor description. Most metals' empty p shells aren't projected on, so their neighbours' counts and shares take in part of that weight."]}, "run_times": {"this_property": ["Our DFT code, r²SCAN single point with density of states, 2 runs (8 atoms, 405 k-points, 2,312-point k-mesh for the density of states): 66 to 68 s each on 16 vCPUs (AMD EPYC).", "Of these, the runs added for the analysis of the shells (methods run: r²SCAN) used 18 vCPU-minutes.", "Of these, the runs added for the analysis of the Fermi level (methods run: r²SCAN) used 18 vCPU-minutes.", "A calculation may also rest on runs that weren't added for it."]}}